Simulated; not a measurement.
{"formula": "NiIrGa2", "space_group": "P4/mmm", "property": "electric field gradients and quadrupole couplings", "method": {"name": "r²SCAN", "program": "our DFT code", "known_error": "These runs use's own PAW data, which differ from the ground state's."}, "notes": ["The gradients are for atoms at rest. Vzz is the tensor's principal value of largest size. A coupling is the size of eQVzz/h, for the isotope's tabulated quadrupole moment Q (Stone, IAEA, INDC(NDS)-0833, 2021).", "Spin–orbit coupling is left out, which can move the gradients at and beside Ir. In our tests it moved some heavy elements' by next to nothing, and Bi's in Bi₂Se₃ by over half."], "caution": "Some of these results are doubtful; see the notes after them.", "structure": {"cell": {"a": 2.932, "c": 6.013}, "sites": [["Ni", "1a", 0, 0, 0], ["Ir", "1b", 0, 0, 0.5], ["Ga", "2h", 0.5, 0.5, 0.2338]], "relaxed_in": "r²SCAN", "starting_structure": "a calculated one from the Alexandria database"}, "values": {"sites": {"Ni": {"Vzz_1e21_V_per_m2": -2.3, "asymmetry": 0.0, "isotope": "61Ni", "quadrupole_coupling_size_MHz": 9.03, "highest_NQR_line_MHz": 4.51}, "Ir": {"Vzz_1e21_V_per_m2": 3.88, "asymmetry": 0.0, "Vzz_axis": "along c", "isotope": "191Ir", "quadrupole_coupling_size_MHz": 76.7, "highest_NQR_line_MHz": 38.3}, "Ga": {"Vzz_1e21_V_per_m2": -1.25, "asymmetry": 0.0, "isotope": "69Ga", "quadrupole_coupling_size_MHz": 5.18, "highest_NQR_line_MHz": 2.59}}}, "ground_state": {"method": "r²SCAN", "program": "our DFT code", "energy_above_hull_meV_per_atom": 55, "magnetic_order": "none"}, "notes_on_the_results": {"notes": ["By Löwdin's projections in our DFT code, Ir's d orbitals hold 8.13 electrons, and dxy + dx²−y² − (dxz + dyz)/2 − dz² is −0.08, with z along the axis of Vzz. These counts move charge from anions to cations, so they compare only between sites with like neighbours, and to about 0.03 electron. A positive imbalance makes Vzz more positive, but uneven p orbitals, which aren't counted, often outweigh it.", "The gradient at Ir is less sure than the known error says.", "The gradient at Ni is less sure than the known error says. In our repeats of gradients over 0.3 × 10²¹ V/m² that passed our other checks, our DFT code's and VASP's sizes differed by over a quarter at 17 of 48 sites of Ni, against 4% of the sites of most other elements.", "At Ni and Ga, a coarser mesh of k-points may change the gradient by up to a quarter, or by 0.04 × 10²¹ V/m² where it is small."]}, "run_times": {"this_property": ["Our DFT code, r²SCAN single point with electric field gradients (4 atoms, 18,772 k-points): 84 s on 4 vCPUs (Intel Xeon).", "Our DFT code, r²SCAN single point with electric field gradients on a coarser k-mesh as a check (4 atoms, 7,744 k-points): 34 s on 4 vCPUs (Intel Xeon).", "Our DFT code, r²SCAN single point (4 atoms, 4,046 k-points): 30 s on 4 vCPUs (Intel Xeon).", "Together these used 9.9 vCPU-minutes."]}}